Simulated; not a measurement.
{"step": "Rh(acac)(CO)2* → Rh(acac)(CO)* + CO*", "covered_by": "NH*, 14 in the cell, or 7.9 a nm²", "abbreviations": {"acac": "acetylacetonate, C5H7O2"}, "face": "Rh(211)", "about": "Part of a network of reactions for the thermal atomic layer deposition of Rh on itself. The slab was cut from the crystal at rev-vdW-DF2's lattice (a = 3.811 Å), and is 8.4 Å thick, with its lowest 50% of atoms held. It has (111) terraces three atoms wide, between (100) steps. In rev-vdW-DF2's tests of this slab with Cl, CO and an adatom, a finer k-mesh than the energies' moved an energy of adsorption by up to 0.02 eV (1.3%), a wider cell (where the site was the same) by 0.006 eV (0.4%), and more held layers by 0.03 eV (1.7%), where the percentages are of those energies' mean size. The clean slab has no moment in rev-vdW-DF2, but r²SCAN+rVV10 has a magnetic state that is 2 meV an atom lower, which isn't used.", "method": "Plane-wave PAW DFT in our DFT code. rev-vdW-DF2 made the structures and vibrations, from starts that learned potentials proposed, and r²SCAN+rVV10, optB88-vdW and RPBE are single points on those structures. optB88-vdW is close kin to rev-vdW-DF2, so their agreement shows little. RPBE has no dispersion, so it binds large fragments too weakly, to the slab and to each other. A star marks what is adsorbed. Energies are electronic, with no zero-point energy unless they say so. PET-MAD ran with D3 dispersion. The slab is Rh120, with its lowest 60 atoms held, in a cell of 1.78 nm² by 27.5 Å, with a dipole correction. Its k-mesh is 2×2 shifted for structures and 2×2 shifted for energies, which are extrapolated from a Gaussian smearing of 0.2 eV. Each energy had a search for lower electronic states. rev-vdW-DF2's also tested for a magnet, and the other methods have spin only where it found one. In a bond or a structure the slab's atoms are marked (s) and the layer's (l), and z is from the slab's highest atom under the layer alone. Atoms count as bonded within 1.22 times the sum of their covalent radii plus 0.1 Å, and hollows of different stacking aren't told apart. Wavenumbers are with the slab held still, so by the reduced mass the stretch of a bond to one of its atoms is too low, by up to about half where that atom is much the lighter. The layer is held still too, so the stretch of a heavy atom's bond to one of its light atoms can be several times too low. The layer's copies are spectators, and whatever the equation names is added to them. Every structure has that same count, which stay whole on the slab but are arranged anew, and its energy is taken against the layer alone, as its own search arranged it, which needn't be the lowest way. What is added can squeeze the spectators into the rest of a small cell, which can cost more than on a wide face at this coverage. Only a metal atom that is added, bare or in a complex, may bond to spectators, and not if one of its ligands is their like. Any other bond to one counts as another species, and so as another step. Whether such a layer would form, or last at a process's temperature, isn't tested here. Each reactant and product is at its lowest found, in a cell of its own with the whole layer. But Rh(acac)(CO)2* was sought by landing the free molecule, so a lower form may lie behind a barrier. A path may pass through such a form, and the values still count from the given one.", "the_layer_alone_in_rev-vdW-DF2": {"copies_by_their_bonds": {"N to 3 Rh": 10, "N to 4 Rh": 4}}, "search": "The learned potential PET-MAD began 18 scans and 40 guesses with the bonds half made, tried tops in 64 further arrangements of the spectators, and refined the lowest. DFT tried 3 of its lowest paths, and a lower one may exist. Moves between sites, of the spectators too, are taken to be faster than the step.", "known_errors": ["Against 15 barriers of small molecules on Ru, Rh, Ir and NiAl, derived from measurements (three are those of functionals that match molecular beams, one of them RPBE), the mean absolute error was 0.41 eV (46% of the mean size) in rev-vdW-DF2, 0.50 (55%) in r²SCAN+rVV10, 0.35 (39%) in optB88-vdW and 0.16 (18%) in RPBE. On average rev-vdW-DF2 put the 7 from the gas 0.56 eV (77%) too low, the 5 splittings on the surface 0.29 eV (31%) too low and the 3 recombinations 0.28 eV (22%) too high. In rev-vdW-DF2, 29 differences between them of over 0.2 eV (0.87 on average) were 58% off, and 86% had the right sign. So rev-vdW-DF2 missed our pass mark (0.2 eV and 25%, with differences under 50% off and 85% right in sign). RPBE met it. Trends between faces are barely tested. No measured case had a halogen, a precursor or a large ligand, or was on Mo or a silicide.", "In all 26 whole reactions that were checked against tabulated enthalpies (of metal halides, carbonyls and RuO₄), all four methods put the way from the gaseous precursor to the film too far uphill, by a mean 1.6 to 1.9 eV a molecule (47% to 57% of the mean size). Their spread doesn't show this error, and how it's shared among the steps is unknown.", "That check is of clean faces. Among spectators only two values were checked, water's binding among O on Ru and CO's barrier to burning among O on Rh (with 0.44 of a layer, against the measured 0.5), and the mean absolute error was 0.18 eV (20% of the mean size) in rev-vdW-DF2, 0.33 (37%) in r²SCAN+rVV10, 0.18 (21%) in optB88-vdW and 0.27 (30%) in RPBE. These are too few for a pass.", "A lower arrangement may exist. A fragment that is no step's reactant has seldom had such a start.", "Of 161 random states and tops on covered faces, a search twice as long from another seed found one lower by over 0.1 eV for 29 (18%), by 1.12 eV at most, and only a higher one for 25. It found one for 1 of the 2 that had none.", "In 14 random cases with no spin in the narrower cells, VASP's r²SCAN+rVV10 gave the saddles' heights over their two ends within 0.008 eV of this program's on average (1.0% of their mean size), and 0.04 eV at worst."], "outcome": "The top is a saddle that was converged on DFT's forces, with a negative curvature along its mode. DFT relaxations from its two sides gave the structures before and after it. Those could stop at 0.05 eV/Å, so either may be a shelf and no true minimum.", "top_above_the_reactants_eV": {"covered": {"rev-vdW-DF2": 0.41, "r²SCAN+rVV10": 0.35, "optB88-vdW": 0.46, "RPBE": 0.57, "range": "0.22 eV, 49% of their mean size (0.11 eV without RPBE)"}, "clean": {"rev-vdW-DF2": 0.12, "r²SCAN+rVV10": 0.13, "optB88-vdW": 0.11, "RPBE": 0.07}}, "top_above_the_free_molecule_eV": {"covered": {"rev-vdW-DF2": -1.43, "r²SCAN+rVV10": -1.9, "optB88-vdW": -1.6, "RPBE": 0.58, "range": "2.48 eV, 180% of their mean size (0.47 eV without RPBE)", "signs": "differ, but only by RPBE's"}, "clean": {"rev-vdW-DF2": -4.0, "r²SCAN+rVV10": -4.64, "optB88-vdW": -3.97, "RPBE": -1.61}}, "rise_of_the_top_from_the_clean_face_eV": {"rev-vdW-DF2": 2.58, "r²SCAN+rVV10": 2.74, "optB88-vdW": 2.37, "RPBE": 2.19, "range": "0.55 eV, 22% of their mean size (0.37 eV without RPBE)", "signs": "agree"}, "entrance": "PET-MAD pressed the molecule through the layer onto the slab and lifted it off in several ways, and DFT relaxed only the highest point of the lowest one or two, with the height of its centre held and springs that keep its bonds from stretching far, which can raise it. A point whose layer then moved by over 0.8 Å is passed over, so the easiest way in may be lower. It lay 2.8 Å from the slab, and at -0.77 eV against the free molecule in rev-vdW-DF2. So no clear barrier over the gas was seen, but the potential may hide one further in.", "rates": {"about": "By transition-state theory, at kT/h over the highest in free energy of the top and the two sides, with no tunnelling, diffusion or count of equivalent paths. Where two fragments meet, a constant is per site, and is to be multiplied by both coverages. The adsorbate's atoms vibrate harmonically on a rigid slab, with imaginary modes and those under 50 cm⁻¹ raised to that, which understates the entropy of what is loosely bound. They leave out the layer's own vibrations and the entropy of its arrangements. The products apart have no energy here, so no rise to them is counted.", "°C": [200, 300, 400], "forward": {"rev-vdW-DF2_zero_point_change_to_the_top_eV": -0.05, "rev-vdW-DF2_prefactor_over_the_top_at_300_°C_per_s": "9.3e+12", "log10_rate_constant_per_s": {"rev-vdW-DF2": [9.1, 9.8, 10.3], "r²SCAN+rVV10": [9.7, 10.3, 10.7], "optB88-vdW": [8.5, 9.4, 9.9], "RPBE": [7.3, 8.4, 9.1], "range": [2.4, 1.9, 1.6], "range_without_RPBE": [1.2, 0.9, 0.8]}}, "from_the_gas": {"about": "Of an ideal gas that is trapped at every collision, and then either leaves or takes this step, on 15 sites a nm². It assumes a free way to where the path begins, which may be a ready hole in the layer, so the real chance may be orders of magnitude lower.", "collisions_per_site_and_s_at_10_Pa": [5000.0, 4600.0, 4200.0], "log10_chance_per_collision_if_the_way_in_is_free": {"rev-vdW-DF2": [0.0, 0.0, 0.0], "r²SCAN+rVV10": [0.0, 0.0, 0.0], "optB88-vdW": [0.0, 0.0, 0.0], "RPBE": [-11.9, -10.8, -9.9], "range": [11.9, 10.8, 9.9], "range_without_RPBE": [0.0, 0.0, 0.0]}}}, "in_rev-vdW-DF2": {"apart": {"Rh(acac)(CO)2*": "Rh to 2 Rh; C to 1 Rh (×2)"}, "along_the_path": {"before": {"eV_against_the_top_on_the_structures_mesh": -0.12, "parting_Rh1–C18_Å": 2.02, "bonded": "Rh to 3 Rh; C to 1 Rh (×2)"}, "top": {"eV_against_the_top_on_the_structures_mesh": 0.0, "parting_Rh1–C18_Å": 2.29, "bonded": "Rh to 3 Rh; C to 1 Rh; C to 2 Rh"}, "after": {"eV_against_the_top_on_the_structures_mesh": -0.32, "parting_Rh1–C18_Å": 3.24, "bonded": "Rh to 3 Rh; C to 1 Rh; C to 2 Rh"}}, "at_the_top": {"bonds_to_the_slab_Å": {"Rh1–Rh(s)": [2.59, 2.77, 2.88], "C16–Rh(s)": [2.0], "C18–Rh(s)": [1.95, 2.37]}, "own_bonds_Å": {"C2–C6": 1.51, "Rh1–O7": 2.1, "C6–O7": 1.28, "C6–C8": 1.4, "C8–C10": 1.4, "C10–C11": 1.51, "Rh1–O15": 2.09, "C10–O15": 1.29, "Rh1–C16": 1.95, "C16–O17": 1.18, "Rh1–C18": 2.29, "C18–O19": 1.19}, "bader_charge_e": -0.63, "bader_charges_e": {"Rh1": 0.59, "C2": 0.01, "C6": 0.75, "O7": -1.1, "C8": -0.05, "C10": 0.73, "C11": -0.0, "O15": -1.09, "C16": 0.84, "O17": -1.1, "C18": 0.76, "O19": -1.11}, "work_function_eV": {"the_layer_alone": 3.48, "with_it": 3.89}, "wavenumbers_cm-1": "191i 35 45 56 65 70 86 100 114 118 124 144 159 172 204 226 232 243 256 342 400 408 410 446 474 511 537 578 639 665 773 913 922 1000 1001 1010 1011 1181 1245 1337 1343 1383 1411 1422 1424 1435 1506 1520 1738 1799 2891 2896 2993 2994 3040 3044 3098", "to_the_nearest_spectators_Å": ["O7–H(l) 2.12", "C10–H(l) 2.39", "H14–H(l) 2.45"], "structure_Å": "Rh1 0.00 0.00 1.76; C2 -3.78 1.17 3.65; H3 -4.35 1.46 2.75; H4 -4.47 0.66 4.34; H5 -3.40 2.09 4.11; C6 -2.64 0.29 3.23; O7 -1.65 0.91 2.68; C8 -2.74 -1.10 3.40; H9 -3.62 -1.47 3.93; C10 -1.85 -2.08 2.93; C11 -2.16 -3.53 3.22; H12 -1.27 -4.15 3.06; H13 -2.53 -3.66 4.24; H14 -2.96 -3.88 2.53; O15 -0.79 -1.88 2.23; C16 1.12 1.53 2.19; O17 1.67 1.96 3.15; C18 1.91 -1.22 1.45; O19 2.61 -1.41 2.40; Rh(s) -0.99 0.46 -0.91; Rh(s) 0.98 2.12 0.28; Rh(s) 1.54 -0.41 -0.28; Rh(s) 2.00 -2.92 -0.19; H(l) -2.63 1.47 0.89; H(l) -2.60 -2.48 0.70; H(l) -1.96 -5.15 0.69"}}, "notes": ["Rh(acac)(CO)2* is bound differently on the clean face (Rh to 5 Rh; C to 1 Rh (×4); O to 1 Rh), so the two faces' values are of unlike states.", "The two faces' tops are bound in unlike ways, so their difference includes a change of path."], "doubts": ["Some of these results are doubtful; see the notes after them."], "notes_on_the_results": {"doubts": ["In rev-vdW-DF2 1 of 4 starts of Rh(acac)(CO)2* on the clean face didn't stay as they were. The lowest of those became Rh(CO)2* + acac*, 0.12 eV above the given state, which may be short-lived."]}, "run_times": ["a search for a fragment's layers with the learned potential PET-MAD (200 atoms): 6,459 s on 16 vCPUs (Intel Xeon).", "anneals by molecular dynamics, and relaxations with a learned potential, and not DFT (148 atoms): 104 s on one shared H100.", "relaxations with a learned potential, and not DFT (148 atoms): 1 s on one shared H100.", "rev-vdW-DF2 relaxation of a slab in our DFT code, 5 runs (148 atoms): 178 to 562 s each on 16 vCPUs (AMD EPYC, Intel Xeon).", "rev-vdW-DF2 single point on a slab in our DFT code, with a search for lower electronic states, 4 runs (148 to 167 atoms): 104 to 732 s each on 16 vCPUs (AMD EPYC).", "a search for a fragment's poses with the learned potential PET-MAD (139 atoms): 3,002 s on 16 vCPUs (Intel Xeon).", "a search for a step's saddles with the learned potential PET-MAD, 2 runs (139 to 167 atoms): 1,071 to 3,104 s each on 16 vCPUs (AMD EPYC, Intel Xeon).", "a search for a fragment's poses among spectators with the learned potential PET-MAD (167 atoms): 2,249 s on 16 vCPUs (Intel Xeon).", "rev-vdW-DF2 search for a saddle and its ends in our DFT code, with the learned potential PET-MAD choosing the steps (167 atoms): 4,754 s on 16 vCPUs (Intel Xeon).", "r²SCAN+rVV10 single point on a slab in our DFT code, with a search for lower electronic states, 2 runs (148 to 167 atoms): 378 to 1,380 s each on 16 vCPUs (Intel Xeon).", "optB88-vdW single point on a slab in our DFT code, with a search for lower electronic states, 2 runs (148 to 167 atoms): 132 to 139 s each on 16 vCPUs (AMD EPYC, Intel Xeon).", "RPBE single point on a slab in our DFT code, with a search for lower electronic states, 2 runs (148 to 167 atoms): 85 to 94 s each on 16 vCPUs (AMD EPYC).", "rev-vdW-DF2 force constants of an adsorbate by finite differences in our DFT code, 4 runs (167 atoms): 2,106 to 2,553 s each on 16 vCPUs (AMD EPYC, Intel Xeon)."]}